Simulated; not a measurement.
{"formula": "ZnScInTe3", "space_group": "Cmcm", "property": "phonon spectrum", "method": {"name": "harmonic phonons by finite displacements in r²SCAN+rVV10", "program": "Our DFT code for the forces and phonopy 4.13 for the interpolation, with our own scripts for the force constants and sums", "known_error": "In our tests of r²SCAN, 11 of 136 crystals with a measured structure had an imaginary mode, and in 7 crystals whose lowest mode was at 20i to 73i cm⁻¹, VASP's lay within 9 cm⁻¹ of it."}, "notes": ["The force constants are from frozen waves at 6 distinct wavevectors, on a superlattice that is at least 8 Å across.", "The LO–TO splitting is from Born charges and ε∞ found by perturbation theory in our DFT code with r²SCAN.", "The optical frequencies at Γ are without the shift of the longitudinal modes.", "The zone's boundary is listed only where a wave doubles the cell.", "The dispersion's lines are in the reciprocal axes of the conventional cell, and run from Γ up to the wave that doubles the primitive cell. A point with * is interpolated, which is least sure for the lowest branches, and can make a real mode imaginary. At ζ = 0 the longitudinal modes have their shift for that direction. On a superlattice under 10 Å across, a low mode with * can be off by half or more, as one was in our test of HfVGe.", "A negative frequency is an imaginary one.", "Wavevectors q are in the reciprocal axes of the conventional cell. After ≡ comes the shortest equivalent one.", "The values leave out spin–orbit coupling.", "The remaining notes are on the crystal's structure and ground state.", "Without spin–orbit coupling, a narrow gap in r²SCAN+rVV10 of a compound of Sb, Te, Hg or Tl can be too wide as well as too narrow."], "caution": "Some of these results are doubtful; see the notes after them.", "structure": {"cell": {"a": 4.195, "b": 14.911, "c": 11.025}, "sites": [["Zn", "4c", 0, 0.4647, 0.25], ["Sc", "4a", 0, 0, 0], ["In", "4c", 0, 0.7577, 0.25], ["Te", "4c", 0, 0.0752, 0.25], ["Te", "8f", 0, 0.3662, 0.0532]], "relaxed_in": "r²SCAN+rVV10", "starting_structure": "a calculated one from the Open Quantum Materials Database"}, "values": {"has_imaginary_modes": null, "highest_frequency_cm-1": 245, "optical_frequencies_at_gamma_cm-1": [27, 29, 34, 42, 45, 49, 53, 59, 63, 64, 65, 65, 71, 83, 85, 87, 97, 112, 123, 127, 133, 152, 152, 152, 154, 154, 154, 174, 177, 187, 209, 224, 231], "highest_longitudinal_frequency_at_gamma_cm-1": 245, "frequencies_at_zone_boundary_cm-1": {"q = (1, 0, 0) ≡ (0, 1, 0)": [-4, 31, 33, 35, 35, 35, 43, 47, 47, 53, 57, 63, 63, 64, 75, 80, 84, 84, 84, 95, 113, 125, 125, 131, 151, 152, 152, 153, 154, 154, 174, 178, 184, 206, 227, 243], "q = (0, 0, 1/2)": [16, 16, 24, 24, 39, 39, 40, 40, 58, 58, 62, 62, 63, 63, 67, 67, 86, 86, 91, 91, 112, 112, 129, 129, 153, 153, 153, 153, 164, 164, 184, 184, 205, 205, 227, 227], "q = (1/2, 1/2, 0)": [24, 26, 41, 48, 52, 56, 60, 61, 64, 64, 67, 69, 76, 84, 87, 88, 90, 91, 95, 95, 114, 125, 128, 134, 136, 148, 157, 158, 160, 165, 169, 172, 184, 207, 211, 220], "q = (1/2, 1/2, 1/2)": [25, 25, 45, 45, 55, 55, 58, 58, 64, 64, 71, 71, 86, 86, 88, 88, 90, 90, 93, 93, 113, 113, 131, 131, 144, 144, 158, 158, 166, 166, 176, 176, 192, 192, 216, 216], "q = (1, 0, 1/2) ≡ (0, 1, 1/2)": [27, 27, 32, 32, 42, 42, 44, 44, 55, 55, 57, 57, 61, 61, 75, 75, 84, 84, 92, 92, 111, 111, 129, 129, 152, 152, 153, 153, 164, 164, 177, 177, 198, 198, 233, 233]}, "dispersion_cm-1": {"(ζ, 0, 0)": {"ζ = 0": [0, 0, 0, 27, 29, 42, 45, 49, 50, 53, 59, 63, 65, 65, 65, 71, 83, 85, 87, 97, 112, 123, 127, 133, 152, 153, 154, 154, 154, 173, 177, 187, 202, 209, 224, 231], "ζ = 1/2*": [23, 27, 47, 48, 51, 51, 56, 61, 64, 66, 68, 70, 77, 82, 88, 88, 89, 92, 94, 95, 114, 125, 128, 134, 136, 148, 158, 158, 160, 165, 169, 172, 184, 209, 209, 220], "ζ = 1": [-4, 31, 33, 35, 35, 35, 43, 47, 47, 53, 57, 63, 63, 64, 75, 80, 84, 84, 84, 95, 113, 125, 125, 131, 151, 152, 152, 153, 154, 154, 174, 178, 184, 206, 227, 243]}, "(0, ζ, 0)": {"ζ = 0": [0, 0, 0, 27, 29, 34, 42, 45, 49, 53, 59, 64, 65, 65, 71, 83, 84, 85, 87, 97, 112, 124, 127, 133, 152, 152, 153, 154, 154, 154, 173, 177, 187, 209, 224, 245], "ζ = 1/2*": [7, 22, 28, 29, 31, 36, 37, 44, 51, 57, 58, 59, 64, 64, 74, 82, 83, 84, 86, 97, 112, 124, 126, 132, 151, 151, 153, 153, 153, 154, 174, 178, 186, 208, 225, 244], "ζ = 1": [-4, 31, 33, 35, 35, 35, 43, 47, 47, 53, 57, 63, 63, 64, 75, 80, 84, 84, 84, 95, 113, 125, 125, 131, 151, 152, 152, 153, 154, 154, 174, 178, 184, 206, 227, 243]}, "(0, 0, ζ)": {"ζ = 0": [0, 0, 0, 29, 31, 34, 42, 45, 49, 59, 60, 63, 64, 65, 65, 71, 84, 85, 87, 97, 112, 123, 127, 133, 152, 153, 154, 154, 154, 173, 177, 187, 198, 209, 225, 231], "ζ = 1/4*": [7, 14, 22, 28, 30, 35, 42, 45, 48, 61, 61, 63, 64, 64, 65, 70, 85, 86, 87, 96, 111, 119, 126, 132, 152, 153, 154, 154, 158, 169, 181, 186, 201, 208, 226, 229], "ζ = 1/2": [16, 16, 24, 24, 39, 39, 40, 40, 58, 58, 62, 62, 63, 63, 67, 67, 86, 86, 91, 91, 112, 112, 129, 129, 153, 153, 153, 153, 164, 164, 184, 184, 205, 205, 227, 227]}}, "density_of_states": {"bin_width_cm-1": 20, "percent_of_modes": [1, 9, 17, 14, 16, 5, 7, 10, 9, 6, 6, 2, 0], "percent_imaginary": "<0.1"}, "mean_frequency_cm-1": null, "zero_point_energy_meV_per_atom": null, "vibrational_entropy_J_per_K_mol_atoms": null, "isochoric_heat_capacity_J_per_K_mol_atoms": null}, "ground_state": {"method": "r²SCAN+rVV10", "program": "our DFT code", "energy_above_hull_meV_per_atom": 40, "magnetic_order": "none"}, "notes_on_the_results": {"notes": ["It isn't settled whether any mode is imaginary. The lowest calculated mode is 4i cm⁻¹ at the zone-boundary point q = (1, 0, 0) ≡ (0, 1, 0). That mode's stiffness is within the calculation's noise of zero. It has 53% of its kinetic energy on Te and 33% on In, and moves the atoms mostly along c. In moves furthest.", "The sums over the modes don't count as values, since they need every mode to be real, which is in doubt. With every imaginary mode taken as a real one of the same size, the sums over the zone give a mean frequency of 107 cm⁻¹, a zero-point energy of 19.9 meV per atom, and at 298 K an entropy of 45.8 and a heat capacity of 24.3 J/(K·mol of atoms)."]}, "run_times": {"this_property": ["Our DFT code, r²SCAN+rVV10 single point, 55 runs: from 19 s (12 atoms, 192 k-points) to 2.1 min (24 atoms, 96 k-points) on 16 vCPUs, summing to 69 min.", "Our DFT code, r²SCAN DFPT permittivity and Born charges with their ground state (12 atoms, 80 k-points, 605-point k-mesh for the density and further k-points of its own for the field's response): 2.5 min on 16 vCPUs (Intel Xeon).", "phonopy, phonon spectrum and thermal properties from given force constants (12 atoms): 3 s on 4 vCPUs (AMD EPYC).", "phonopy, phonon density of states from given force constants (12 atoms): 2 s on 4 vCPUs (AMD EPYC).", "phonopy, phonon dispersion from given force constants (12 atoms): 1 s on 4 vCPUs (AMD EPYC).", "Together these used 19 vCPU-hours."]}}